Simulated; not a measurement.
{"series": "Loss of CO from W(CO)ₙ as a neutral molecule, in the gas", "what_changes": "the number of ligands, n", "about": "These values are gathered from the members' own records, and the series may have further members that aren't given here. A pair of members is compared in the methods that have both. The methods disagree on it if two put it in opposite orders, each by more than any stated margin, and it's otherwise too close to tell if one is within that margin. Signs are counted likewise. A percentage is null where the mean size is within the margin. Agreement between methods doesn't show that they're right.", "quantities": [{"quantity": "the reaction's enthalpy at 298 K, in kJ/mol", "methods_and_checks": ["Single points, in Gaussian bases, on PBE0-D3(BJ) structures, with shared vibrational and spin–orbit terms. CCSD(T) is in a triple-zeta basis, with MP2's correction to quadruple zeta. A member may never have been made. The check that follows covers only the members that are marked as within it. On 25 measured binding enthalpies of neutral ligands (mostly CO on transition metals, and amines and ethers on group 13), ωB97M-V is off by a mean of 13 kJ/mol (12%), and misses the marks that were set beforehand."], "members": [{"member": "W(CO)5", "note": "It's within the check.", "ωB97M-V": 177.1, "PBE0-D3(BJ)": 195.9, "r²SCAN-D4": 200.3, "ωB97M(2)": 187.3, "CCSD(T)": 174.9}, {"member": "W(CO)4", "note": "It's within the check.", "ωB97M-V": 175.7, "PBE0-D3(BJ)": 197.7, "r²SCAN-D4": 204.9, "ωB97M(2)": 184.6, "CCSD(T)": 172.4}, {"member": "W(CO)3", "note": "It's within the check.", "ωB97M-V": 245.5, "PBE0-D3(BJ)": 283.1, "r²SCAN-D4": 290.9, "ωB97M(2)": 273.1, "CCSD(T)": 263.8}], "agreement": {"margin": 4.0, "all methods": {"on_each_member's_sign": {"agree": 3, "disagree": 0}, "on_each_pair's_order": {"agree": 2, "disagree": 0, "too_close_to_tell": 1}}, "PBE0-D3(BJ) against ωB97M-V": {"on_each_member's_sign": {"agree": 3, "disagree": 0}, "on_each_pair's_order": {"agree": 2, "disagree": 0, "too_close_to_tell": 1}, "mean_difference": 26.1, "mean_absolute_difference_as_percent_of_the_mean_size": 13.1, "mean_absolute_difference_in_changes_between_members_as_percent_of_their_mean_size": 26.9}, "r²SCAN-D4 against ωB97M-V": {"on_each_member's_sign": {"agree": 3, "disagree": 0}, "on_each_pair's_order": {"agree": 2, "disagree": 0, "too_close_to_tell": 1}, "mean_difference": 32.6, "mean_absolute_difference_as_percent_of_the_mean_size": 16.3, "mean_absolute_difference_in_changes_between_members_as_percent_of_their_mean_size": 31.8}, "ωB97M(2) against ωB97M-V": {"on_each_member's_sign": {"agree": 3, "disagree": 0}, "on_each_pair's_order": {"agree": 2, "disagree": 0, "too_close_to_tell": 1}, "mean_difference": 15.6, "mean_absolute_difference_as_percent_of_the_mean_size": 7.8, "mean_absolute_difference_in_changes_between_members_as_percent_of_their_mean_size": 26.8}, "CCSD(T) against ωB97M-V": {"on_each_member's_sign": {"agree": 3, "disagree": 0}, "on_each_pair's_order": {"agree": 2, "disagree": 0, "too_close_to_tell": 1}, "mean_difference": 4.27, "mean_absolute_difference_as_percent_of_the_mean_size": 4.0, "mean_absolute_difference_in_changes_between_members_as_percent_of_their_mean_size": 30.9}}}, {"quantity": "the length of the bond that breaks, in Å", "methods_and_checks": ["Relaxed in PBE0-D3(BJ), in the DFT code. On 33 measured gas-phase bond lengths, PBE0-D3(BJ) is off by a mean of 0.009 Å (0.5%), and passes the marks that were set beforehand."], "members": [{"member": "W(CO)5", "PBE0-D3(BJ)": 2.04}, {"member": "W(CO)4", "PBE0-D3(BJ)": 2.03}, {"member": "W(CO)3", "PBE0-D3(BJ)": 1.894}]}]}